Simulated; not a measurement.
{"subject": "InGaZnO₄ with La on 6.25% of the Zn sites (7.7×10²⁰ cm⁻³)", "series": ["Dopants on 6.25% of the Zn sites of InGaZnO₄ (7.7×10²⁰ cm⁻³)", "La on Zn in InGaZnO₄"], "host": {"name": "InGaZnO₄", "space_group": "R3m", "conventional_vectors_ang": {"a": [-1.655, 2.867, 0.0], "b": [3.311, 0.0, 0.0], "c": [0.0, 0.0, -25.765]}, "about": "Its lattice was relaxed beforehand in our DFT code, with r²SCAN. It's a crystal with its Ga and Zn in separate layers. Real IGZO has those mixed, and in transistors is mostly amorphous.", "conduction_edge_at": "Γ", "valence_edge_at": "0.33 of the way from Γ to Z"}, "cell": {"about": "One neutral dopant in a periodic cell with the undoped lattice, so the dopants form an ordered array, all of them substitutional, with no pairs, clusters or compensating defects. It doesn't show whether so much can be dissolved, or how much of it would be active in a real sample. In particular, one neutral dopant can't form a negative DX centre by taking another's electron.", "formula": "Zn15In16Ga16O64La", "nearest_dopants_apart_ang": 11.5, "vectors_ang": [[-6.621, 3.823, 8.588], [6.621, 3.823, 8.588], [0.0, 7.646, -8.588]]}, "structure": {"method": "r²SCAN in VASP 6.6.1 (our patched build), on a k-mesh of 3×3×3, through Γ, with our own optimiser. PBEsol first relaxed 6 starts with no symmetry in a cell of 63 atoms: the dopant on its site, with its neighbours moved out or in, with a bond broken in either of two ways, and shaken. r²SCAN then relaxed the lowest few there, each with the symmetry that it nearly had, and the best once more with no symmetry and a bond stretched. The lowest, and up to three others that might be lower at this concentration, were then relaxed in this cell. A form with less symmetry is taken only if it's lower by about 0.03 eV. In r²SCAN, a dopant whose valence differs from the replaced atom's began with a moment, and unless one is given lost it, or was lower without it. A hybrid's own relaxation, which wasn't run, might trap a carrier that this leaves free.", "site": "Zn site, beside 4 O", "point_group": "3m", "keeps_the_site's_symmetry": true, "dopant's_move_ang": 0.1, "bonds_ang": ["O 2.210", "O 2.263", "O 2.263", "O 2.263"], "the_replaced_atom's_bonds_ang": ["O 1.969", "O 1.993", "O 1.993", "O 1.993"], "atoms_near_the_dopant_ang": ["La 0.000 0.000 0.000", "O 0.000 0.000 -2.210", "O 1.854 -1.071 0.732", "O -1.855 -1.071 0.732", "O 0.000 2.141 0.732", "O 0.000 0.000 2.551", "Ga 1.703 -0.983 2.705", "Ga -1.703 -0.983 2.705", "Ga 0.000 1.966 2.705", "Zn 1.697 2.958 0.074", "Zn -1.713 -2.948 0.074", "Zn -1.697 2.958 0.074", "Zn -3.410 -0.009 0.074", "Zn 1.713 -2.948 0.074", "Zn 3.410 -0.009 0.074", "In 1.688 -0.975 -3.117", "In -1.688 -0.975 -3.117", "In 0.000 1.949 -3.117", "O 1.622 2.830 -1.884", "O -1.640 -2.819 -1.884", "O -1.622 2.830 -1.884", "O -3.261 -0.011 -1.884", "O 1.640 -2.819 -1.884", "O 3.261 -0.011 -1.884", "O 0.000 -3.796 0.648", "O 3.287 1.898 0.648", "O -3.287 1.898 0.648"]}, "lattice_strain": {"method": "r²SCAN in VASP 6.6.1 (our patched build): the doped cell's stress, less the undoped cell's and corrected for the plane waves' cutoff and the forces left on its atoms, over the host's stiffness. This is the strain that would free the cell, to first order, averaged over the dopant's orientations. It includes the free carriers' own effect. The bands below are at the undoped lattice, and the gap's further change is the undoped host's under this strain, in r²SCAN.", "known_error": "Against measured lattices, for 17 dopants in Si, Ge, diamond, GaAs, GaSb and two oxides, the median error in the strain over the dopants' density was 0.25 Å³, or 9%, with every sign right, which passed our check. In those oxides, Nb's in SrTiO₃ was 1% too large, and Sn's in In₂O₃ 37% too small. It has no layered host.", "mean_linear_strain_percent": 0.494, "by_axis_percent": {"across c": 0.251, "along c": 0.979}, "linear_strain_over_the_dopants'_density_ang3": 6.44, "gap's_further_change_eV": -0.069}, "bands": {"method": "Each method is a self-consistent run in VASP 6.6.1 (our patched build) on the structure above, with a Gaussian smearing of 0.08 eV and no spin–orbit coupling. Our own script unfolds its orbitals by projecting them on the host's Bloch states. A doped cell's band edge is where most of the weight of the host's edge state has gone, so the dopant's own states may lie in the gap beyond it. Where the dopant splits degenerate states, an edge or valley is the mean of those that fold onto one k-point of the cell. Changes are from the same cell with no dopant, and an edge's own shift is against the mean potential at the cores of the host's atoms beyond the dopant's neighbours. A share on an atom is that of the weight within all the atoms' spheres. Carriers count as free where over half of their orbital (or 35%, if that gives a whole number of them) lies on the host's few states nearest the edge, or nearly all on its nearest dozen, and the edge itself holds some. Two filled orbitals that share one such state evenly count as one. The plane waves reach 430 eV, with the PAW files Ga_d_GW, In_d_GW, La_GW, O_GW and Zn_GW. The undoped host's Fermi surface for that many carriers comes from fine k-meshes of its primitive cell, in the same method, at 0 K, and gives the rigid bands' values. The unfolded band's shift and slope at one pair of k-points then give the values with the dopant, and those with the same carriers in a uniform background in its place. Those points lie away from the array's Bragg planes, on HSE06's surface for the nearest of 0.5, 1, 2 or 3 carriers in the cell. An ordered array also slows an orbital just by mixing in the host's states that it folds nearby, as a random alloy wouldn't. So the slope is divided by that which the same mixture of up to 14 of the nearest would have in the rigid bands. The Fermi level and the edges keep the array's repulsion between those states, except among nearly level ones, whose mean is taken. The optical mass is ne²/ε₀ωp², with ωp unscreened, so a measured plasma edge lies lower by about √ε∞. It has no enhancement by phonons. None of these functionals has the carriers' dynamical screening, which narrows a real doped crystal's gap, and only the hybrid has part of their exchange. The absorption edge is the lowest vertical transition that the carriers don't block, whether or not it's allowed, with no excitons or band tails. The band that holds no carriers is taken to shift as its edge does. The array folds host states near the conduction edge onto each other, and the dopant's self-consistent potential mixes them. The scattering potential is the root-mean-square matrix element between those that first become nearly level, about 1.09 eV from the edge and 0.60 Å⁻¹ apart, times the cell's volume. Where a second band is nearly level at the same wavevector, the mean includes the element with it too, which may be zero by symmetry. In the Born approximation the rate of scattering between them goes as its square. It isn't a mobility, and says nothing of scattering between other states. It's left out where the dopant mixes them strongly with further levels.", "known_error": "The masses missed our check against measured plasma energies: for 10 pairs of host and dopant, HSE06's median error was 32%, and the meta-GGAs' 19 to 34%. In HSE06, Mo in In₂O₃ got no mass, and counts as a miss. P in Ge was within 1%, Sn in In₂O₃ about 10% too light, C in GaAs 45% too heavy, and Nb in SrTiO₃ 65% too light. Two labs' masses for Al in ZnO themselves differ by a factor of 1.8. The rise of the absorption edge, or of the Fermi level over the valence edge, missed our check: for 10 donors in oxides and GaN, HSE06's was always above the measured one, by a median of 0.24 eV, or 82%, and the meta-GGAs' by 0.23 to 0.29 eV. It had the right order in 39 of the 41 pairs of one lab's samples that differ by over 0.05 eV. The gap's narrowing by carriers missed our check: for Si in β-Ga₂O₃ and Zn in GaAs, HSE06 gave only about 12% of that inferred from measurements, and the meta-GGAs about 5%. In our tests on F in ZnO and Al in Si, a cutoff of 620 eV with finer grids moved the meta-GGAs' change of gap, Fermi level and mass by at most 1%. For Al in 54 atoms of Si, a finer k-mesh moved HSE06's by 3%, 1% and under 1%. The array's shape matters. For 147 dopants in two shapes of cell, scaled to one concentration, r²SCAN's change of gap differed by a median of 0.012 eV (28% of it), and for one in ten by over 0.04 eV, or more than its own size. Between two shapes of cell, for 120 donors and acceptors in r²SCAN, the dopant's effect on the Fermi level differed by a median of 0.006 eV (2% of its depth), and for one in ten by over 0.04 eV (9%). Its effect on the mass differed by under 4% of the mass for nine in ten.", "r²SCAN, a meta-GGA": {"k_mesh": "3×3×3, through Γ", "spin": "It was run without spin.", "outcome": "Each dopant gives 1 free electron to the host's conduction band, or 7.7×10²⁰ cm⁻³.", "undoped_gap_eV": 1.746, "gap_change_eV": 0.104, "conduction_edge": {"shift_eV": 0.023, "weight_kept_percent": 96, "on_the_dopant_percent": 0.4}, "valence_edge": {"shift_eV": -0.081, "weight_kept_percent": 86, "on_the_dopant_percent": 0.1}, "free_electrons": {"with_the_dopant": {"fermi_level_above_the_conduction_edge_eV": 0.974, "fermi_level_above_the_valence_edge_eV": 2.824, "absorption_edge's_rise_eV": 1.08, "optical_mass_in_electron_masses": 0.396, "unscreened_plasma_energy_eV": 1.63}, "undoped_in_a_uniform_background": {"gap_change_eV": -0.001, "fermi_level_above_the_conduction_edge_eV": 1.003, "absorption_edge's_rise_eV": 1.003, "optical_mass_in_electron_masses": 0.389, "unscreened_plasma_energy_eV": 1.65}, "undoped_with_rigid_bands": {"fermi_level_above_the_conduction_edge_eV": 1.0, "absorption_edge's_rise_eV": 1.001, "optical_mass_in_electron_masses": 0.39, "optical_mass_by_axis": {"across c": 0.388, "along c": 0.394}, "unscreened_plasma_energy_eV": 1.65, "states_at_the_fermi_level_per_eV_cm3": 1.5e+21}}, "band_at_the_fermi_surface": {"slope_over_the_undoped_band's": 0.99, "with_only_the_seven_nearest_put_down_to_the_array": 0.99, "with_the_array's_own_slowing": 0.98, "weight_kept_percent": 97, "on_the_dopant_percent": 0.5, "mostly_in_its_shell": "f", "on_the_replaced_atom_when_undoped_percent": 0.5}, "scattering_potential_for_electrons_eV_ang3": 13.0}, "TASK, a meta-GGA made for band gaps": {"k_mesh": "3×3×3, through Γ", "spin": "It was run without spin.", "outcome": "Each dopant gives 1 free electron to the host's conduction band, or 7.7×10²⁰ cm⁻³.", "undoped_gap_eV": 2.672, "gap_change_eV": 0.077, "conduction_edge": {"shift_eV": -0.008, "weight_kept_percent": 97, "on_the_dopant_percent": 0.5}, "valence_edge": {"shift_eV": -0.084, "weight_kept_percent": 86, "on_the_dopant_percent": 0.1}, "free_electrons": {"with_the_dopant": {"fermi_level_above_the_conduction_edge_eV": 0.902, "fermi_level_above_the_valence_edge_eV": 3.651, "absorption_edge's_rise_eV": 0.981, "optical_mass_in_electron_masses": 0.405, "unscreened_plasma_energy_eV": 1.62}, "undoped_in_a_uniform_background": {"gap_change_eV": -0.023, "fermi_level_above_the_conduction_edge_eV": 0.925, "absorption_edge's_rise_eV": 0.905, "optical_mass_in_electron_masses": 0.398, "unscreened_plasma_energy_eV": 1.63}, "undoped_with_rigid_bands": {"fermi_level_above_the_conduction_edge_eV": 0.918, "absorption_edge's_rise_eV": 0.921, "optical_mass_in_electron_masses": 0.401, "optical_mass_by_axis": {"across c": 0.396, "along c": 0.413}, "unscreened_plasma_energy_eV": 1.62, "states_at_the_fermi_level_per_eV_cm3": 1.5e+21}}, "band_at_the_fermi_surface": {"slope_over_the_undoped_band's": 0.99, "with_only_the_seven_nearest_put_down_to_the_array": 0.99, "with_the_array's_own_slowing": 0.99, "weight_kept_percent": 97, "on_the_dopant_percent": 0.5, "mostly_in_its_shell": "f", "on_the_replaced_atom_when_undoped_percent": 0.5}, "scattering_potential_for_electrons_eV_ang3": 16.0}, "LAK, a meta-GGA made for gaps and bonding": {"k_mesh": "3×3×3, through Γ", "spin": "It was run without spin.", "outcome": "Each dopant gives 1 free electron to the host's conduction band, or 7.7×10²⁰ cm⁻³.", "undoped_gap_eV": 1.978, "gap_change_eV": 0.114, "conduction_edge": {"shift_eV": 0.032, "weight_kept_percent": 96, "on_the_dopant_percent": 0.4}, "valence_edge": {"shift_eV": -0.082, "weight_kept_percent": 86, "on_the_dopant_percent": 0.1}, "free_electrons": {"with_the_dopant": {"fermi_level_above_the_conduction_edge_eV": 0.945, "fermi_level_above_the_valence_edge_eV": 3.037, "absorption_edge's_rise_eV": 1.061, "optical_mass_in_electron_masses": 0.4, "unscreened_plasma_energy_eV": 1.63}, "undoped_in_a_uniform_background": {"gap_change_eV": 0.01, "fermi_level_above_the_conduction_edge_eV": 0.973, "absorption_edge's_rise_eV": 0.984, "optical_mass_in_electron_masses": 0.393, "unscreened_plasma_energy_eV": 1.64}, "undoped_with_rigid_bands": {"fermi_level_above_the_conduction_edge_eV": 0.971, "absorption_edge's_rise_eV": 0.973, "optical_mass_in_electron_masses": 0.393, "optical_mass_by_axis": {"across c": 0.39, "along c": 0.399}, "unscreened_plasma_energy_eV": 1.64, "states_at_the_fermi_level_per_eV_cm3": 1.5e+21}}, "band_at_the_fermi_surface": {"slope_over_the_undoped_band's": 0.98, "with_only_the_seven_nearest_put_down_to_the_array": 0.98, "with_the_array's_own_slowing": 0.98, "weight_kept_percent": 97, "on_the_dopant_percent": 0.6, "mostly_in_its_shell": "f", "on_the_replaced_atom_when_undoped_percent": 0.5}, "scattering_potential_for_electrons_eV_ang3": 11.0}, "no_result": {"HSE06": "It wasn't run in this cell."}, "agreement": "The methods agree on the number of free carriers. At the undoped lattice the gap widens in r²SCAN, TASK and LAK. Against the rigid bands', the optical mass changes by no more than 8% in r²SCAN, TASK and LAK."}, "run_times": ["PBEsol relaxation of a doped cell in VASP, 6 runs (63 atoms): 440 to 998 s each on 8 vCPUs (AMD EPYC).", "r²SCAN relaxation of a doped cell in VASP, 3 runs (63 to 112 atoms): 3,584 to 6,574 s each on 32 vCPUs (AMD EPYC, Intel Xeon).", "a relaxation of a doped cell in VASP, with no result as it stopped with an error: 5,593 s on 32 vCPUs (AMD EPYC).", "r²SCAN bands of the doped cell in VASP (112 atoms): 1,860 s on 32 vCPUs (AMD EPYC).", "r²SCAN bands of the undoped cell in VASP (112 atoms): 1,329 s on 32 vCPUs (Intel Xeon).", "r²SCAN bands of the undoped cell with carriers in a uniform background in VASP (112 atoms): 1,928 s on 32 vCPUs (AMD EPYC).", "TASK bands of the doped cell in VASP (112 atoms): 1,941 s on 32 vCPUs (AMD EPYC).", "TASK bands of the undoped cell in VASP (112 atoms): 3,031 s on 32 vCPUs (AMD EPYC).", "TASK bands of the undoped cell with carriers in a uniform background in VASP (112 atoms): 2,335 s on 32 vCPUs (AMD EPYC).", "LAK bands of the doped cell in VASP (112 atoms): 1,418 s on 32 vCPUs (Intel Xeon).", "LAK bands of the undoped cell in VASP (112 atoms): 1,080 s on 32 vCPUs (Intel Xeon).", "LAK bands of the undoped cell with carriers in a uniform background in VASP (112 atoms): 1,717 s on 32 vCPUs (AMD EPYC).", "r²SCAN stress of the doped cell in VASP (112 atoms): 3,637 s on 32 vCPUs (AMD EPYC).", "r²SCAN stress of the undoped cell in VASP (112 atoms): 1,818 s on 32 vCPUs (AMD EPYC)."]}